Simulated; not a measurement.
{"formula": "Ba2AgPuO6", "space_group": "I4/m", "property": "altermagnetism and spin splitting", "method": {"name": "r²SCAN+U (U = 1 eV on Pu)", "program": "dft", "known_error": "Its classing of a given order agreed with a second analysis for all 137 antiferromagnets in our tests, so it is as sure as the calculated order and structure."}, "notes": ["These values belong to the calculated collinear order, which may well not be the real one, and another order would have others.", "In the calculated order, spins are opposed in half of the Pu–Pu pairs at 6.03 Å and in half at 6.12 Å. The real crystal's pattern can be another.", "The values leave out spin–orbit coupling.", "The remaining notes are on the crystal's structure and ground state.", "The moments on plutonium are the spins alone, without the orbital moment, which opposes the spin and is usually as large or larger. The real moments on plutonium, and their order, may be quite different, or they may vanish.", "With spin–orbit coupling a gap in r²SCAN+U is usually too narrow, so it needn't be nearer the real one than the gap without.", "r²SCAN+U can choose the wrong magnetic order, or give one to a crystal that really has none."], "values": {"is_altermagnet": false, "largest_spin_moment_within_a_sphere_μB": 1.37}, "structure": {"cell": {"a": 6.031, "c": 8.77}, "sites": [["Ag", "2a", 0, 0, 0], ["Ba", "4d", 0, 0.5, 0.25], ["Pu", "2b", 0, 0, 0.5], ["O", "4e", 0, 0, 0.2701], ["O", "8h", 0.2172, 0.3242, 0]], "relaxed_in": "r²SCAN+U (U = 1 eV on Pu)", "starting_structure": "a calculated one, made by putting other elements into a structure from the Materials Project or the Crystallography Open Database and relaxing it with the learned potential PET-OMat"}, "ground_state": {"method": "r²SCAN+U", "program": "dft", "energy_above_hull_meV_per_atom": 0, "magnetic_order": "antiferromagnetic"}, "notes_on_the_results": {"notes": ["It isn't an altermagnet, since a translation takes one spin's atoms to the other's, which makes the two spins' bands the same at every k-point. None of the orders that were searched is one."]}}